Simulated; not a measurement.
{"formula": "YScCr2B8", "space_group": "Pmc2_1", "property": "Bader charges", "method": {"name": "r²SCAN, with Bader's analysis of the density", "program": "our DFT code", "known_error": "In our tests on over 100 crystals, our DFT code's and VASP's mean charges of an element differed by 0.01 e in the median, and by about 0.3 e at most, in perchlorates, where our DFT code's match a calculation with all the electrons."}, "notes": ["Sites are numbered by element in the order of the structure's list, and are given only where an element's atoms differ by 0.05 e or more.", "A Bader charge is not an oxidation state: in a salt it's usually smaller, and in an alloy it also counts how the atoms share the space.", "Our own script averages the atoms' charges, and gives any maximum of the density on a bond between two like atoms of a non-metal or metalloid to those atoms.", "Electrons between the atoms, as in an electride, count as an atom's unless the density has a maximum there.", "The remaining notes are on the crystal's structure and ground state.", "r²SCAN puts the magnetic metals Cr, Fe and Co too low in energy beside many of their compounds, so one that has been made can seem unstable, most of all where that element is among its competing phases.", "r²SCAN can give a metal moments that are too large, or that the real one lacks, and can choose the wrong order."], "values": {"mean_charges_e": {"Y": 1.74, "Sc": 1.7, "Cr": 0.89, "B": -0.65}, "charges_of_unlike_sites_e": {"B1": -0.66, "B2": -0.6, "B3": -0.72, "B4": -0.64, "B5": -0.63, "B6": -0.71, "B7": -0.6, "B8": -0.65}, "mean_basin_volumes_Å3": {"Y": 12.2, "Sc": 9.6, "Cr": 9.3, "B": 9.1}}, "structure": {"cell": {"a": 3.388, "b": 5.876, "c": 11.355}, "sites": [["Y", "2a", 0, 0.1244, 0], ["Sc", "2a", 0, 0.3744, 0.302], ["Cr", "2a", 0, 0.1241, 0.7347], ["Cr", "2a", 0, 0.379, 0.5686], ["B", "2b", 0.5, 0.0382, 0.3356], ["B", "2b", 0.5, 0.1143, 0.1847], ["B", "2b", 0.5, 0.1398, 0.6052], ["B", "2b", 0.5, 0.2292, 0.4577], ["B", "2b", 0.5, 0.2771, 0.8431], ["B", "2b", 0.5, 0.3683, 0.7001], ["B", "2b", 0.5, 0.3851, 0.1208], ["B", "2b", 0.5, 0.4671, 0.965]], "relaxed_in": "r²SCAN", "starting_structure": "a calculated one from the Open Quantum Materials Database"}, "ground_state": {"method": "r²SCAN", "program": "our DFT code", "energy_above_hull_meV_per_atom": 10, "magnetic_order": "ferrimagnetic"}, "notes_on_the_results": {"notes": ["The remaining notes are on the crystal's structure and ground state.", "Its opposed Cr moments are equal, as in an antiferromagnet, and it counts as ferrimagnetic only because no symmetry relates their sites."]}, "run_times": {"this_property": ["Our DFT code, r²SCAN single point with Bader charges (24 atoms, 360 k-points, spin-polarised): 80 s on 16 vCPUs (AMD EPYC)."]}}